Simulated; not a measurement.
{"formula": "MgAu(SeO3)2", "space_group": "C2/m", "property": "infrared spectrum", "method": {"name": "r²SCAN, from the harmonic vibrations at Γ and the Born charges, with those charges from Berry phases, and with the electronic permittivity in HSE06", "program": "dft", "known_error": "In our tests of r²SCAN on 200 measured infrared and Raman lines of 41 crystals, half of the frequencies were within 1.6% and nine in ten within 7%, soft ones worst, but no intensity was compared with a measurement; none of those tests was on a magnet."}, "notes": ["In our tests HSE06's electronic permittivity was 5% below the measured one in MnO, and 7 to 25% below PBEsol+U's in four oxides.", "By symmetry, the optical modes are 7Ag + 5Bg, seen in Raman spectra alone; and 6Au + 9Bu, seen in infrared spectra alone.", "Only a few kinds of bond are examined in naming a mode's motion, so it may also stretch others.", "The magnetic order has less symmetry than the atoms, and the modes are averaged over its domains, so any splitting that it causes is left out.", "The lines are at their harmonic, transverse frequencies. Stability away from Γ wasn't calculated. Intensities are areas, averaged over directions and for a mole of the formula as it's written. A relative one has the largest as 100, and is null where symmetry forbids the line. Brackets give the direction of the field that is absorbed. Only the main shares of the kinetic energy are given.", "The values leave out spin–orbit coupling.", "The remaining notes are on the crystal's structure and ground state.", "r²SCAN can choose the wrong magnetic order, or give one to a crystal that really has none."], "caution": "The crystal's structure or ground state is in some doubt; see the notes after the results.", "structure": {"cell": {"a": 8.398, "b": 5.426, "c": 6.55, "beta": 95.06}, "sites": [["Mg", "2a", 0, 0, 0], ["Au", "2c", 0, 0, 0.5], ["Se", "4i", 0.3512, 0, 0.2734], ["O", "4i", 0.2414, 0, 0.0545], ["O", "8j", 0.0164, 0.2557, 0.7536]], "relaxed_in": "r²SCAN", "starting_structure": "a calculated one from the Open Quantum Materials Database"}, "values": {"infrared_active_lines": 15, "strongest_line_cm-1": 596, "its_intensity_km_per_mol": 2363, "total_intensity_km_per_mol": 5911, "highest_polar_longitudinal_frequency_cm-1": 959, "lines": [{"frequency_cm-1": 98, "symmetry": "Bu (⊥ b)", "relative_intensity": 0, "raman_active": false, "kinetic_energy": "Au 56%, Se 21%, O 16%"}, {"frequency_cm-1": 109, "symmetry": "Ag", "relative_intensity": null, "raman_active": true, "kinetic_energy": "Se 66%, O 34%", "motion": "shifts SeO₃ groups"}, {"frequency_cm-1": 127, "symmetry": "Au (∥ b)", "relative_intensity": 0, "raman_active": false, "kinetic_energy": "Au 42%, O 29%, Se 22%"}, {"frequency_cm-1": 131, "symmetry": "Bu (⊥ b)", "relative_intensity": 0, "raman_active": false, "kinetic_energy": "Au 43%, Se 37%, O 20%"}, {"frequency_cm-1": 131, "symmetry": "Bg", "relative_intensity": null, "raman_active": true, "kinetic_energy": "Se 76%, O 24%", "motion": "shifts SeO₃ groups"}, {"frequency_cm-1": 133, "symmetry": "Ag", "relative_intensity": null, "raman_active": true, "kinetic_energy": "Se 73%, O 27%", "motion": "shifts SeO₃ groups"}, {"frequency_cm-1": 147, "symmetry": "Bg", "relative_intensity": null, "raman_active": true, "kinetic_energy": "O 100%", "motion": "turns SeO₃ groups"}, {"frequency_cm-1": 162, "symmetry": "Au (∥ b)", "relative_intensity": 2, "raman_active": false, "kinetic_energy": "O 69%, Mg 24%", "motion": "turns SeO₃ groups"}, {"frequency_cm-1": 233, "symmetry": "Bg", "relative_intensity": null, "raman_active": true, "kinetic_energy": "O 99%", "motion": "turns SeO₃ groups"}, {"frequency_cm-1": 253, "symmetry": "Au (∥ b)", "relative_intensity": 4, "raman_active": false, "kinetic_energy": "O 61%, Se 21%, Mg 18%"}, {"frequency_cm-1": 262, "symmetry": "Bu (⊥ b)", "relative_intensity": 1, "raman_active": false, "kinetic_energy": "O 42%, Mg 28%, Se 23%"}, {"frequency_cm-1": 273, "symmetry": "Au (∥ b)", "relative_intensity": 15, "raman_active": false, "kinetic_energy": "Mg 46%, O 45%", "motion": "stretches Mg–O"}, {"frequency_cm-1": 279, "symmetry": "Bu (⊥ b)", "relative_intensity": 7, "raman_active": false, "kinetic_energy": "Mg 60%, O 32%"}, {"frequency_cm-1": 305, "symmetry": "Ag", "relative_intensity": null, "raman_active": true, "kinetic_energy": "O 88%"}, {"frequency_cm-1": 357, "symmetry": "Ag", "relative_intensity": null, "raman_active": true, "kinetic_energy": "O 91%", "motion": "bends SeO₃ groups"}, {"frequency_cm-1": 359, "symmetry": "Bu (⊥ b)", "relative_intensity": 21, "raman_active": false, "kinetic_energy": "Mg 54%, O 43%", "motion": "stretches Mg–O"}, {"frequency_cm-1": 385, "symmetry": "Bg", "relative_intensity": null, "raman_active": true, "kinetic_energy": "O 97%", "motion": "bends SeO₃ groups"}, {"frequency_cm-1": 416, "symmetry": "Bu (⊥ b)", "relative_intensity": 8, "raman_active": false, "kinetic_energy": "O 55%, Mg 36%", "motion": "stretches Mg–O"}, {"frequency_cm-1": 438, "symmetry": "Au (∥ b)", "relative_intensity": 7, "raman_active": false, "kinetic_energy": "O 94%", "motion": "stretches Au–O"}, {"frequency_cm-1": 503, "symmetry": "Bu (⊥ b)", "relative_intensity": 17, "raman_active": false, "kinetic_energy": "O 79%", "motion": "bends SeO₃ groups"}, {"frequency_cm-1": 513, "symmetry": "Ag", "relative_intensity": null, "raman_active": true, "kinetic_energy": "O 88%", "motion": "bends SeO₃ groups"}, {"frequency_cm-1": 582, "symmetry": "Bg", "relative_intensity": null, "raman_active": true, "kinetic_energy": "O 81%, Se 19%", "motion": "stretches Se–O antisymmetrically"}, {"frequency_cm-1": 596, "symmetry": "Au (∥ b)", "relative_intensity": 100, "raman_active": false, "kinetic_energy": "O 82%, Se 17%", "motion": "stretches Se–O antisymmetrically"}, {"frequency_cm-1": 699, "symmetry": "Bu (⊥ b)", "relative_intensity": 34, "raman_active": false, "kinetic_energy": "O 86%", "motion": "stretches Se–O"}, {"frequency_cm-1": 710, "symmetry": "Ag", "relative_intensity": null, "raman_active": true, "kinetic_energy": "O 87%", "motion": "stretches Se–O"}, {"frequency_cm-1": 911, "symmetry": "Bu (⊥ b)", "relative_intensity": 31, "raman_active": false, "kinetic_energy": "O 86%", "motion": "stretches Se–O"}, {"frequency_cm-1": 925, "symmetry": "Ag", "relative_intensity": null, "raman_active": true, "kinetic_energy": "O 85%", "motion": "stretches Se–O"}]}, "ground_state": {"method": "r²SCAN", "program": "dft", "energy_above_hull_meV_per_atom": 103, "magnetic_order": "antiferromagnetic"}, "notes_on_the_results": {"notes": ["The Born charges, as means over directions and each element's atoms, are 2.44 for Mg, 1.85 for Au, 2.86 for Se and −1.67 for O. A line's dipole needn't follow from the mean Born charges, since their principal values run from 0.45 to 2.78 for Au, from 1.18 to 4.13 for Se and from −3.37 to −0.71 for O.", "The remaining notes are on the crystal's structure and ground state.", "Without a U, the gap in r²SCAN of a compound with moments on an open d shell can be several times too narrow."]}, "run_times": {"this_property": ["r²SCAN finite-difference Γ-point phonons with their ground state (20 atoms, 96 k-points, spin-polarised): 14 min on 16 vCPUs (Intel Xeon).", "r²SCAN single point with Berry-phase polarisation, 31 runs (20 atoms, 200 k-points, spin-polarised): 31 s to 3.6 min each on 16 vCPUs, summing to 43 min.", "HSE06 single point (20 atoms, 36 k-points, spin-polarised): 97 s on 16 vCPUs (Intel Xeon).", "HSE06 DFPT permittivity and Born charges with their ground state (20 atoms, 36 k-points, further k-points of its own for the field's response, spin-polarised): 13 min on 32 vCPUs (Intel Xeon).", "Together these used 23 vCPU-hours."]}}